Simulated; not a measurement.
{"formula": "Ca11Si4O18S", "space_group": "I4/mmm", "property": "Seebeck coefficient against doping and temperature", "of": {"carriers": "holes"}, "method": {"name": "Boltzmann equation at a constant relaxation time, on r²SCAN's bands with spin–orbit coupling", "program": "The DFT code and BoltzTraP2 26.3.1", "known_error": "In our only tests with gaps over 1 eV in r²SCAN, on three oxides and TiCoSb, whose gaps reach 2.2 eV, it fell short of all 14 measured coefficients, typically by a third."}, "notes": ["BoltzTraP2 interpolated the bands from 67 k-points that symmetry leaves distinct, and misses further points near the edges by about 2 meV.", "Each mass is that of one parabolic band with as many holes and the same conductivity or Seebeck coefficient.", "While one sign of carrier conducts, the coefficient depends on how the relaxation time changes with energy, and not on its length. The second set of values has scattering in proportion to the density of states, which in doped crystals missed measurements by more, nearly always falling short, and sometimes had the wrong sign.", "The highest power factor is sought among the dopings of 10¹⁷ to 10²¹ per cm³ that give the coefficient the carriers' own sign, and leave the Fermi level within 0.5 eV of the gap.", "Doping only moves the Fermi level in the static crystal's bands, which is crude at 10²¹ per cm³. Phonon drag and polarons are left out, and whether the crystal can be so doped or so heated isn't calculated.", "The remaining notes are on the crystal's structure and ground state.", "A measured crystal that otherwise matches it is reported with a distortion to a lower symmetry, which the calculated one lacks.", "The gap in r²SCAN is typically 20 to 30% too narrow, by our tests."], "caution": "Some of these results are doubtful; see the notes after them.", "structure": {"cell": {"a": 10.425, "c": 8.829}, "sites": [["Ca", "2a", 0, 0, 0], ["Ca", "4c", 0, 0.5, 0], ["Ca", "16n", 0, 0.2492, 0.3011], ["Si", "8h", 0.2107, 0.2107, 0], ["O", "4d", 0, 0.5, 0.25], ["O", "16l", 0.1813, 0.3642, 0], ["O", "16m", 0.1446, 0.1446, 0.149], ["S", "2b", 0, 0, 0.5]], "relaxed_in": "r²SCAN", "starting_structure": "a measured one from the Crystallography Open Database"}, "values": {"net_doping_per_cm3": [1e+18, 1e+19, 1e+20, 1e+21], "seebeck_coefficient_microvolt_per_K": {"300 K": [672, 473, 273, 64], "600 K": [724, 526, 328, 132], "900 K": [767, 568, 370, 175]}, "seebeck_coefficient_with_scattering_by_density_of_states_microvolt_per_K": {"300 K": [676, 478, 277, 38], "600 K": [706, 508, 308, 101], "900 K": [752, 554, 355, 161]}, "seebeck_coefficient_by_axis_microvolt_per_K": {"a": {"300 K": [787, 590, 408, 280], "600 K": [856, 657, 458, 244], "900 K": [839, 641, 442, 233]}, "c": {"300 K": [670, 471, 270, 55], "600 K": [717, 518, 319, 121], "900 K": [760, 561, 363, 168]}}, "conductivity_over_relaxation_time_1e18_per_ohm_m_s": {"300 K": [0.019, 0.19, 1.9, 15], "600 K": [0.012, 0.12, 1.2, 9.2], "900 K": [0.0078, 0.078, 0.77, 6.5]}, "conductivity_over_relaxation_time_by_axis_1e18_per_ohm_m_s": {"a": {"300 K": [0.00047, 0.0047, 0.047, 0.86], "600 K": [0.001, 0.01, 0.1, 1.2], "900 K": [0.0011, 0.011, 0.11, 1.1]}, "c": {"300 K": [0.055, 0.55, 5.5, 42], "600 K": [0.034, 0.34, 3.3, 25], "900 K": [0.021, 0.21, 2.1, 17]}}, "fermi_level_below_the_valence_band_top_eV": {"300 K": [-0.15, -0.09, -0.03, 0.06], "600 K": [-0.35, -0.23, -0.11, 0.02], "900 K": [-0.58, -0.4, -0.22, -0.03]}, "conductivity_mass_in_electron_masses": {"300 K": [1.5, 1.5, 1.5, 1.9], "600 K": [2.4, 2.4, 2.4, 3.1], "900 K": [3.6, 3.6, 3.7, 4.3]}, "seebeck_mass_in_electron_masses": {"300 K": [4.0, 4.0, 3.8, 2.2], "600 K": [3.0, 3.0, 2.9, 2.6], "900 K": [2.8, 2.8, 2.8, 2.6]}, "highest_power_factor_over_relaxation_time_1e10_W_per_m_K2_s": {"300 K": 17, "600 K": 19, "900 K": 20}, "doping_at_that_power_factor_per_cm3": {"300 K": 3e+20, "600 K": 5e+20, "900 K": 8e+20}, "seebeck_coefficient_at_that_power_factor_microvolt_per_K": {"300 K": 187, "600 K": 196, "900 K": 194}, "gap_of_these_bands_eV": 4.18}, "ground_state": {"method": "r²SCAN", "program": "dft", "energy_above_hull_meV_per_atom": 21, "magnetic_order": "none"}, "notes_on_the_results": {"notes": ["The bands have a gap of 4.18 eV, against a gap of 4.18 eV without spin–orbit coupling.", "Within 0.3 eV of their top, the valence bands have maxima at the zone-boundary point k = (1, 0, 0) (one valley), at Γ (one valley, 0.10 eV lower), at Γ (one valley, 0.13 eV lower) and at a point near k = (0, 0, 0.83) (2 valleys, 0.15 eV lower). Here k is in the reciprocal axes of the conventional cell. Valleys with a barrier of under 15 meV between them count as one.", "The values without an axis are for grains of all orientations side by side. It can conduct under 5% as well in the plane of a and b as it does at best, so the coefficient there is of little use.", "The remaining notes are on the crystal's structure and ground state.", "The crystal's relaxation began in space group I-4m2 with 34 atoms in the primitive cell, and ended within 0.03 Å of the higher symmetry of space group I4/mmm."]}, "run_times": {"this_property": ["r²SCAN+SOC single point with band energies, 3 runs (34 atoms, 3×3×3 k-mesh): from 17 s (bands at 3 k-points) to 95 s (bands at 78 k-points) on 16 vCPUs (AMD EPYC), summing to 2.4 min.", "BoltzTraP2, band interpolation and Boltzmann transport (34 atoms, 14 bands, 67 irreducible k-points): 5 s on 4 vCPUs (AMD EPYC).", "BoltzTraP2, band interpolation and search for valleys (34 atoms, 14 bands, 67 irreducible k-points): 3 s on 4 vCPUs (AMD EPYC).", "Together these used 38 vCPU-minutes."]}}